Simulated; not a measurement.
{"formula": "Cs4GeBr6", "space_group": "R-3c", "property": "band gap", "method": {"name": "HSE06, without phonons or spin–orbit coupling, but for the values that name the coupling", "program": "dft"}, "values": {"band_gap_eV": 4.34, "gap_type": "direct", "valence_top_at": "Γ", "conduction_bottom_at": "Γ", "least_direct_gap_eV": 4.34, "band_gap_with_spin_orbit_eV": 4.31}, "structure": {"cell": {"a": 13.378, "c": 17.118}, "sites": [["Cs", "6a", 0, 0, 0.25], ["Cs", "18e", 0.3711, 0, 0.25], ["Ge", "6b", 0, 0, 0], ["Br", "36f", 0.0248, 0.1851, 0.4039]], "relaxed_in": "r²SCAN+rVV10", "starting_structure": "a guess, made by putting other elements into another crystal's structure, and relaxing or resizing it with learned potentials"}, "ground_state": {"method": "r²SCAN+rVV10", "program": "dft", "energy_above_hull_meV_per_atom": 18, "band_gap_eV": 3.74, "magnetic_order": "none"}, "notes_on_the_results": {"notes": ["The gap with spin–orbit coupling is HSE06's, less the 0.03 eV that the coupling takes from the gap in r²SCAN on this structure."], "on_the_method": {"known_error": "In our tests on ten ionic halides to which it gave 4 to 6 eV, HSE06 was 1.1 to 2.6 eV narrower than the measured band gap."}}, "run_times": {"this_property": ["HSE06 single point (22 atoms, 2×2×2 k-mesh): 21 s on 32 vCPUs (Intel Xeon).", "r²SCAN single point, 2 runs (22 atoms): 12 s (3×3×3 k-mesh) and 28 s (54 k-points) on 4 vCPUs (Intel Xeon).", "r²SCAN single point with band energies (22 atoms, 3×3×3 k-mesh, bands at 24 k-points): 23 s on 16 vCPUs (Intel Xeon).", "r²SCAN single point with band energies (22 atoms, 3×3×3 k-mesh, bands at 3 k-points): 18 s on 4 vCPUs (Intel Xeon).", "r²SCAN+SOC single point with band energies (22 atoms, 3×3×3 k-mesh, with a search for the band edges over many further k-points): 22 s on 16 vCPUs (Intel Xeon).", "Together these used 27 vCPU-minutes.", "Of these, the runs added for a study of the band edges with spin–orbit coupling (methods run: r²SCAN, r²SCAN+SOC) used 16 vCPU-minutes.", "A calculation may also rest on runs that weren't added for it."]}}